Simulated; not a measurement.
{"formula": "Ca2Au3Ga4", "space_group": "Cmce", "property": "electric field gradients and quadrupole couplings", "method": {"name": "r²SCAN", "program": "dft", "known_error": "These runs use's own PAW data, which differ from the ground state's."}, "notes": ["The gradients are for atoms at rest. Vzz is the tensor's principal value of largest size. A coupling is the size of eQVzz/h, for the isotope's tabulated quadrupole moment Q (Stone, IAEA, INDC(NDS)-0833, 2021). A site's number counts its element's sites in the structure's order.", "Spin–orbit coupling is left out, which can move the gradients at and beside Au. In our tests it moved some heavy elements' by next to nothing, and Bi's in Bi₂Se₃ by over half."], "caution": "Some of these results are doubtful; see the notes after them.", "values": {"sites": {"Ca": {"Vzz_1e21_V_per_m2": -1.77, "asymmetry": 0.62, "isotope": "43Ca", "quadrupole_coupling_size_MHz": 1.75, "highest_NQR_line_MHz": 0.359}, "Au1": {"Vzz_1e21_V_per_m2": 7.54, "asymmetry": 0.54, "Vzz_axis": "at 73° to its shortest bond (to Ga)", "isotope": "197Au", "quadrupole_coupling_size_MHz": 99.7, "highest_NQR_line_MHz": 52.2}, "Au2": {"Vzz_1e21_V_per_m2": 5.62, "asymmetry": 0.22, "Vzz_axis": "at 90° to its shortest bond (to Ga)", "isotope": "197Au", "quadrupole_coupling_size_MHz": 74.3, "highest_NQR_line_MHz": 37.4}, "Ga1": {"Vzz_1e21_V_per_m2": 3.06, "asymmetry": 0.83, "isotope": "69Ga", "quadrupole_coupling_size_MHz": 12.6, "highest_NQR_line_MHz": 7.01}, "Ga2": {"Vzz_1e21_V_per_m2": -3.05, "asymmetry": 0.99, "isotope": "69Ga", "quadrupole_coupling_size_MHz": 12.6, "highest_NQR_line_MHz": 7.27}}}, "structure": {"cell": {"a": 5.823, "b": 15.615, "c": 7.787}, "sites": [["Ca", "8f", 0, 0.1067, 0.4047], ["Au", "4a", 0, 0, 0], ["Au", "8e", 0.25, 0.2677, 0.25], ["Ga", "8e", 0.25, 0.4353, 0.25], ["Ga", "8f", 0, 0.1782, 0.0164]], "relaxed_in": "r²SCAN", "starting_structure": "a calculated one from the Alexandria database"}, "ground_state": {"method": "r²SCAN", "program": "dft", "energy_above_hull_meV_per_atom": 85, "magnetic_order": "none"}, "notes_on_the_results": {"notes": ["At Au1, a coarser mesh of k-points changes the gradient by 5%.", "At Au2, a coarser mesh of k-points changes the gradient by 6%.", "By Löwdin's projections in the DFT code, Au1's d orbitals hold 9.54 electrons, and dxy + dx²−y² − (dxz + dyz)/2 − dz² is −0.03, with z along the axis of Vzz; Au2's d orbitals hold 9.58 electrons, and dxy + dx²−y² − (dxz + dyz)/2 − dz² is −0.03, with z along the axis of Vzz. These counts move charge from anions to cations, so they compare only between sites with like neighbours, and to about 0.03 electron. A positive imbalance makes Vzz more positive, but uneven p orbitals, which aren't counted, often outweigh it.", "The gradient at Au1 and Au2 is less sure than the known error says. Those of linear gold(I) were 11 to 38% too small, and those of square-planar gold(III) up to 1.9 mm/s off, most of all where the measured one is near zero.", "At Ca, Ga1 and Ga2, a coarser mesh of k-points may change the gradient by up to a quarter, or by 0.04 × 10²¹ V/m² where it is small.", "Where the asymmetry is near 1, Vzz's sign and axis say little."]}, "run_times": {"this_property": ["r²SCAN single point with electric field gradients (18 atoms, 560 k-points): 1.9 min on 4 vCPUs (Intel Xeon).", "r²SCAN single point with electric field gradients on a coarser k-mesh as a check (18 atoms, 300 k-points): 49 s on 4 vCPUs (Intel Xeon).", "r²SCAN single point (18 atoms, 300 k-points): 15 s on 16 vCPUs (AMD EPYC).", "Together these used 15 vCPU-minutes."]}}